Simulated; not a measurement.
{"formula": "Li3CoMnO6", "space_group": "C2", "property": "effective masses", "method": {"name": "r²SCAN+U without spin–orbit coupling or phonons, as the bare bands' conductivity masses, averaged over each edge's carriers at 300 K", "program": "The DFT code and BoltzTraP2 26.3.1"}, "notes": ["A carrier's mass is the harmonic mean over directions.", "The distance to the next band is the least at one k-point, among the states within 0.1 eV of the edge.", "A density-of-states mass is that of one band with both spins which would hold as many carriers.", "The moments are held in their order, which a real crystal may have lost at 300 K. Another order, even of nearly the same energy, can halve or double a heavy mass.", "These masses can depend strongly on the U, and with the same U two codes differed by a quarter in one of our tests. Real carriers in such a crystal may hop as small polarons, which are left out.", "Coordinates of k are in the reciprocal axes of the conventional cell.", "The remaining notes are on the crystal's structure and ground state.", "In our tests on oxides, the gap in r²SCAN with a U missed measured ones by 0.5 eV on average, and was about as often too wide as too narrow.", "r²SCAN+U can choose the wrong magnetic order, or give one to a crystal that really has none."], "caution": "Some of these results are doubtful; see the notes after them.", "structure": {"cell": {"a": 4.922, "b": 8.387, "c": 5.053, "beta": 108.66}, "sites": [["Li", "2a", 0, 0, 0], ["Li", "2a", 0, 0.3237, 0], ["Li", "2b", 0, 0.8407, 0.5], ["Co", "2b", 0, 0.1764, 0.5], ["Mn", "2b", 0, 0.5156, 0.5], ["O", "4c", 0.2032, 0.3465, 0.7162], ["O", "4c", 0.2368, 0.1653, 0.2814], ["O", "4c", 0.2435, 0.0266, 0.7111]], "relaxed_in": "r²SCAN+U (U = 2.3 eV on Co and 1.7 eV on Mn)", "starting_structure": "a calculated one from the Open Quantum Materials Database"}, "values": {"electron_mass_mₑ": 4.6, "electron_masses_by_direction_mₑ": {"along [101]": 2.5, "along [10−1]": 5.3, "along b": 17}, "electron_density_of_states_mass_mₑ": 4.5, "effective_density_of_conduction_states_at_300_K_per_cm3": 2.4e+20, "conduction_bottom_at": "near k = (0.55, 0, −0.56)", "distance_to_the_next_conduction_band_of_its_spin_eV": 0.23, "distance_to_the_conduction_bottom_of_the_other_spin_eV": 0.7, "hole_mass_mₑ": 2.4, "hole_masses_by_direction_mₑ": {"at 14° from the normal to the bc plane": 1.7, "along b": 2.0, "at 14° from c": 5.2}, "hole_density_of_states_mass_mₑ": 2.4, "effective_density_of_valence_states_at_300_K_per_cm3": 9e+19, "valence_top_at": "near k = (0.25, 1, −0.25)", "distance_to_the_next_valence_band_of_its_spin_eV": 0.31, "distance_to_the_valence_top_of_the_other_spin_eV": 0.49}, "ground_state": {"method": "r²SCAN+U", "program": "dft", "energy_above_hull_meV_per_atom": 136, "magnetic_order": "ferrimagnetic", "kind_of_order_is_decided_in_this_method": false}, "notes_on_the_results": {"notes": ["The gap of these bands, 0.60 eV, is well under HSE06's, 1.76, but HSE06 can overstate the gaps of such compounds, so either may be the nearer.", "The real crystal may be a metal, without these band edges.", "The remaining notes are on the crystal's structure and ground state.", "The magnetic order is undecided, since the lowest states are too close to rank with confidence.", "The gap depends on the order: in r²SCAN+U and on the same k-points, another state, with opposed spins and no net moment, has a gap that is 0.24 eV wider."], "on_the_method": {"known_error": "We have no test on magnets or on bands as narrow as its electrons', whose masses depend strongly on the functional and the U, and whose real carriers often hop as small polarons."}}, "run_times": {"this_property": ["r²SCAN+U single point with band energies, 6 runs (11 atoms, 8×8×8 k-mesh, spin-polarised): from 18 s (bands at 1 k-point) to 49 s (bands at 320 k-points) on 16 vCPUs (Intel Xeon), summing to 3.9 min.", "BoltzTraP2, band interpolation and Boltzmann transport (11 atoms, 6 bands, 549 irreducible k-points): 13 s on 4 vCPUs (AMD EPYC).", "Together these used 63 vCPU-minutes."]}}